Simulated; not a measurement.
{"formula": "Sr3Ga3TaSi2O14", "space_group": "P321", "property": "refractive index and optical absorption", "method": {"name": "r²SCAN by independent particles, moved to HSE06's gap, without excitons, local fields, phonons or spin–orbit coupling", "program": "dft", "known_error": "In our tests on 54 crystals with direct gaps over 1.2 eV, it missed the refractive index measured below the gap by 3% on average, while Abbe numbers were about a quarter too high, and absorption near the edge was often only half the measured."}, "notes": ["The onsets share the error of HSE06's gap. In our tests on 35 oxides of early transition metals to which it gave over 4 eV, HSE06's gap was always wider than the measured one, mostly an edge of absorption, by 1.0 eV on average.", "The remaining notes are on the crystal's structure and ground state.", "In a wide-gap oxide of Ti, V, Nb, Ta, Mo or W, the gap in r²SCAN is typically 0 to 15% below the measured edge of absorption, by our tests."], "structure": {"cell": {"a": 8.305, "c": 5.079}, "sites": [["Sr", "3e", 0.4282, 0, 0], ["Ga", "3f", 0.7457, 0, 0.5], ["Ta", "1a", 0, 0, 0], ["Si", "2d", "1/3", "2/3", 0.5357], ["O", "2d", "1/3", "2/3", 0.2214], ["O", "6g", 0.0949, 0.2218, 0.2311], ["O", "6g", 0.167, 0.6927, 0.6692]], "relaxed_in": "r²SCAN", "starting_structure": "a measured one from the Crystallography Open Database"}, "values": {"refractive_index_at_long_wavelengths": 1.76, "electronic_permittivity": 3.11, "refractive_index_at_589_nm": 1.79, "refractive_index_at_589_nm_by_polarisation": {"across c": 1.77, "along c": 1.81}, "birefringence_at_long_wavelengths": 0.038, "birefringence_at_589_nm": 0.042, "abbe_number": 50, "onset_of_direct_absorption_at_1_per_μm_eV": 5.92, "onset_above_band_gap_eV": 0.1, "onset_of_direct_absorption_at_10_per_μm_eV": 6.1, "direct_absorption_at_589_nm_per_μm": 0, "efficiency_of_an_ideal_solar_cell_0.5_μm_thick_by_direct_absorption_percent": 0.0}, "ground_state": {"method": "r²SCAN", "program": "dft", "energy_above_hull_meV_per_atom": 0, "magnetic_order": "none"}, "notes_on_the_results": {"notes": ["Every transition is moved up by 1.13 eV, which makes the least direct gap 5.90 eV, as in HSE06. The band gap in HSE06 is 5.82 eV, and without phonons nothing is absorbed between the two.", "The transition across r²SCAN's least direct gap, at Γ, is allowed: its Kane energy 2|p|²/m is 1.2 eV, as a mean over polarisations (0.00 across c and 3.5 along c).", "Some polarisation reaches 1 per μm at 5.90 eV, and at 6.11 eV all of them do, a spread of 0.21 eV. By axis, it is first reached at 6.11 eV across c and 5.90 eV along c.", "Up to 13 eV, the mean ε₂, smoothed, has peaks of 2.9 at 7.5 eV and 3.5 at 12.0 eV."]}, "run_times": {"this_property": ["HSE06 single point with band energies (23 atoms, 36 k-points, bands at 4 k-points): 94 s on 16 vCPUs (AMD EPYC).", "r²SCAN single point with independent-particle optics, 2 runs (23 atoms, 72 k-points): 28 s (1 k-point for the optics, 63 empty bands) and 26 min (87 empty bands) on 4 vCPUs (AMD EPYC).", "Together these used 2.2 vCPU-hours."]}}